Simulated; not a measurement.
{"formula": "Cu2HgSiTe2Se2", "space_group": "Fmm2", "property": "lattice thermal conductivity", "of": {"temperature_K": 300}, "method": {"name": "the phonons' Boltzmann equation with three-phonon, four-phonon and isotope scattering, and wave-like tunnelling between branches, on forces from r²SCAN+rVV10", "program": "The DFT code, phono3py 4.13 and FourPhonon 1.3, with our own scripts for the force constants", "known_error": "In our test of r²SCAN near 300 K on 7 crystals with such strongly damped phonons, it was typically a factor of 1.4 from the measured value, and mostly too low."}, "notes": ["Te and Se are ordered here on sites with like surroundings, over which a real sample may mix them at random. The conductivity is the ordered model's. Scattering by disorder is left out, so the disordered alloy's may be several times lower, above all where it mixes unlike masses.", "The conductivity is a mean over directions, for the perfect lattice as it is at 0 K, whether or not that survives to this temperature.", "The force constants were fitted to the forces in 178 randomly displaced supercells, without the long-range forces of Born charges, for which the crystal's gap in r²SCAN+rVV10 is too narrow.", "The strongest bonds set the cubic forces' share, which says little of a loosely held atom.", "The carriers' medians are weighted by the heat that each mode carries, and that of the free path needn't be the product of the other two. These medians follow whichever modes still carry the heat, so more scattering can raise them.", "Branches are counted from the lowest at each wavevector.", "The phonons' mesh has 980 wavevectors, and a listed mode's share of the heat is that of all its equivalent wavevectors together. The modes nearest Γ also stand for the longer waves that the mesh misses, so their shares, and those of the lowest frequencies, depend on the mesh. The four-phonon rates are sampled at random, so the lifetime and share of a mode that is scattered mostly that way can be far off.", "Tunnelling between branches is in the conductivity, and is left out of the shares of the heat and of the medians.", "Wavevectors q are in the reciprocal axes of the conventional cell.", "The values leave out spin–orbit coupling.", "The remaining notes are on the crystal's structure and ground state.", "r²SCAN+rVV10 puts Cu's and Ag's filled d levels too high, so such a compound's gap is typically 0.6 to 1.1 eV too narrow, and can close.", "With spin–orbit coupling a gap in r²SCAN+rVV10 is usually too narrow, so it needn't be nearer the real one than the gap without."], "caution": "Some of these results are doubtful; see the notes after them.", "values": {"conductivity_W_per_m_K": 1.1, "conductivity_by_axis_W_per_m_K": {"a": 1.1, "b": 1.2, "c": 0.9}, "isotopically_pure_conductivity_W_per_m_K": 1.1, "conductivity_in_100_nm_grains_W_per_m_K": 0.77, "conductivity_by_axis_within_one_100_nm_grain_W_per_m_K": {"a": 0.87, "b": 0.88, "c": 0.55}, "frequency_below_which_heat_is_carried_in_100_nm_grains_cm-1": {"50%": 46, "90%": 99}, "percent_of_heat_by_the_lowest_three_branches_in_100_nm_grains": 41, "lattice_thermal_diffusivity_mm2_per_s": 0.68, "isochoric_heat_capacity_MJ_per_m3_K": 1.58, "heat_carriers": {"median_free_path_nm": 10, "median_speed_km_per_s": 1.5, "median_lifetime_ps": 7.4, "percent_of_heat_capacity_that_carries_half_the_heat": 0.91}, "frequency_below_which_heat_is_carried_cm-1": {"50%": 29, "90%": 89}, "percent_of_heat_by_frequency_cm-1": {"0 to 20": 41, "20 to 40": 18, "40 to 60": 17, "60 to 80": 13, "80 to 100": 5, "100 to 120": 2, "over 120": 4}, "percent_of_heat_by_branch": {"1": 15, "2": 30, "3": 13, "4": 10, "5": 6, "6": 4, "7 to 24": 22}, "modes_that_carry_the_most_heat": [{"branch": 2, "at": "q = (0, 1/7, 0)", "equivalent_wavevectors": 2, "frequency_cm-1": 12, "speed_km_per_s": 2.1, "lifetime_ps": 170, "percent_of_heat": 6.1}, {"branch": 2, "at": "q = (0, 0, 1/5)", "equivalent_wavevectors": 2, "frequency_cm-1": 13, "speed_km_per_s": 2.0, "lifetime_ps": 150, "percent_of_heat": 5.4}, {"branch": 1, "at": "q = (1/7, 0, 0)", "equivalent_wavevectors": 2, "frequency_cm-1": 8, "speed_km_per_s": 1.5, "lifetime_ps": 270, "percent_of_heat": 4.7}, {"branch": 3, "at": "q = (0, 0, 1/5)", "equivalent_wavevectors": 2, "frequency_cm-1": 20, "speed_km_per_s": 3.1, "lifetime_ps": 55, "percent_of_heat": 4.7}, {"branch": 2, "at": "q = (1/7, 0, 1/5)", "equivalent_wavevectors": 4, "frequency_cm-1": 15, "speed_km_per_s": 1.8, "lifetime_ps": 99, "percent_of_heat": 4.3}, {"branch": 2, "at": "q = (1/7, 1/7, 0)", "equivalent_wavevectors": 4, "frequency_cm-1": 17, "speed_km_per_s": 2.0, "lifetime_ps": 74, "percent_of_heat": 3.9}, {"branch": 1, "at": "q = (0, 1/7, 0)", "equivalent_wavevectors": 2, "frequency_cm-1": 8, "speed_km_per_s": 1.4, "lifetime_ps": 170, "percent_of_heat": 2.8}, {"branch": 2, "at": "q = (0, 1/7, 1/5)", "equivalent_wavevectors": 4, "frequency_cm-1": 13, "speed_km_per_s": 1.5, "lifetime_ps": 68, "percent_of_heat": 2.1}], "heat_capacity_weighted_anharmonic_linewidth_percent_of_frequency": 4.3, "cubic_forces_at_classical_thermal_displacements_percent_of_harmonic": 22, "four_phonon_percent_of_heat_carrying_phonons_scattering": 30, "tunnelling_percent_of_conductivity": 9}, "structure": {"cell": {"a": 8.385, "b": 8.45, "c": 11.228}, "sites": [["Cu", "8b", 0.25, 0.25, 0], ["Hg", "4a", 0, 0, 0.2388], ["Si", "4a", 0, 0, 0.7257], ["Te", "8c", 0, 0.2257, 0.873], ["Se", "8d", 0.2225, 0, 0.6039]], "relaxed_in": "r²SCAN+rVV10", "starting_structure": "a calculated one from the Open Quantum Materials Database"}, "ground_state": {"method": "r²SCAN+rVV10", "program": "dft", "energy_above_hull_meV_per_atom": 37, "magnetic_order": "none"}, "notes_on_the_results": {"notes": ["The conductivity would be 58% higher without four-phonon scattering, and 1% lower in the relaxation-time approximation.", "Our own correction for the longest sound waves, which phono3py's mesh samples poorly, gives 14% of the conductivity.", "The grains' walls are taken to scatter every phonon. The conductivity in grains includes 0.10 W/(m K) of tunnelling, which was calculated again with the walls' scattering added to the modes' widths. The values by axis within one grain include tunnelling.", "Tunnelling isn't calculated again for the mean values without four-phonon scattering and with one isotope of each element, but is held at 0.10 W/(m K).", "By the fitted force constants, the lowest optical mode at Γ is 23 cm⁻¹, moving the atoms mostly along a, with 57% of its kinetic energy on Hg, 22% on Te and 15% on Cu; and the lowest mode of the waves that double the cell, at the zone-boundary point q = (0, 0, 1), is 19 cm⁻¹, moving the atoms mostly along a, with 79% of its kinetic energy on Hg and 10% on Se. Under 40 cm⁻¹ the fit can be off by tens of cm⁻¹, and can hide a weak instability. A mode can be low because its atoms are heavy, so these shares needn't show which atom is held most loosely.", "At 300 K its phonons are strongly damped. Heat then also shifts their frequencies, which is left out, and can change the value by a third or more.", "A separate calculation of its harmonic spectrum, by frozen waves, found no imaginary mode at its own wavevectors."]}, "run_times": {"this_property": ["Drawing of randomly displaced supercells: 2 s on 4 vCPUs (AMD EPYC).", "r²SCAN+rVV10 single point, 182 runs: from 17 s (32 atoms, 20 k-points) to 75 s (40 atoms, 60 k-points) on 16 vCPUs (AMD EPYC), summing to 85 min.", "phono3py and FourPhonon, phonon Boltzmann transport with three-phonon scattering and randomly sampled four-phonon processes, after a fit of force constants to given forces (8 atoms, 980 three-phonon q-points): 2.7 min on 16 vCPUs (AMD EPYC).", "Together these used 23 vCPU-hours."]}}